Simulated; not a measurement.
{"formula": "Cu6FeSnS8", "space_group": "F-43m", "property": "electric field gradients and quadrupole couplings", "method": {"name": "r²SCAN", "program": "dft", "known_error": "In our tests on 74 crystals, none a known magnet or with a U, 83 quadrupole couplings lay typically 10% from the measured ones, but small ones can be far off, and in four salts with nearly degenerate d orbitals Fe's Mössbauer splittings were mostly 1.6 to 3 times too large."}, "notes": ["The gradients are for atoms at rest. Vzz is the tensor's principal value of largest size. A coupling is the size of eQVzz/h, for the isotope's tabulated quadrupole moment Q (Stone, IAEA, INDC(NDS)-0833, 2021). A site's number counts its element's sites in the structure's order.", "Spin–orbit coupling is left out, which can move the gradients at and beside Sn. In our tests it moved some heavy elements' by next to nothing, and Bi's in Bi₂Se₃ by over half.", "The gradients are those of the magnetic state, whose order, uneven filling of the orbitals or slight distortion can give a site a gradient or an asymmetry that the structure's symmetry forbids. Where it makes a site's atoms differ, the largest is given. An NQR line leaves out the hyperfine field of that order, which would split it.", "The remaining notes are on the crystal's structure and ground state.", "Without a U, r²SCAN can turn an insulating sulfide or selenide with moments into a metal, as r²SCAN did GaV₄S₈ in our tests, though most such metals had no gap in HSE06 either.", "r²SCAN can give a metal moments that are too large, or that the real one lacks, and can choose the wrong order."], "caution": "Some of these results are doubtful; see the notes after them.", "values": {"sites": {"Cu": {"Vzz_1e21_V_per_m2": -0.84, "asymmetry": 0.22, "Vzz_axis": "along ⟨110⟩", "isotope": "63Cu", "quadrupole_coupling_size_MHz": 4.46, "highest_NQR_line_MHz": 2.25}, "Fe": {"Vzz_1e21_V_per_m2": 0.0}, "Sn": {"Vzz_1e21_V_per_m2": 0.0}, "S1": {"Vzz_1e21_V_per_m2": 0.94, "asymmetry": 0.0, "isotope": "33S", "quadrupole_coupling_size_MHz": 1.58, "highest_NQR_line_MHz": 0.789}, "S2": {"Vzz_1e21_V_per_m2": 9.57, "asymmetry": 0.0, "isotope": "33S", "quadrupole_coupling_size_MHz": 16.1, "highest_NQR_line_MHz": 8.03}}}, "structure": {"cell": {"a": 10.567}, "sites": [["Cu", "24f", 0.2439, 0, 0], ["Fe", "4c", 0.25, 0.25, 0.25], ["Sn", "4d", 0.75, 0.75, 0.75], ["S", "16e", 0.1263, 0.1263, 0.1263], ["S", "16e", 0.6182, 0.6182, 0.6182]], "relaxed_in": "r²SCAN", "starting_structure": "a calculated one, made by putting other elements into a structure from the Materials Project or the Crystallography Open Database and relaxing it with the learned potential PET-OMat"}, "ground_state": {"method": "r²SCAN", "program": "dft", "energy_above_hull_meV_per_atom": 12, "magnetic_order": "ferromagnetic"}, "notes_on_the_results": {"notes": ["By Löwdin's projections, Cu's d orbitals hold 9.66 electrons, and dxy + dx²−y² − (dxz + dyz)/2 − dz² is −0.04, with z along the axis of Vzz. These counts move charge from anions to cations, so they compare only between sites with like neighbours, and to about 0.03 electron. A positive imbalance makes Vzz more positive, but uneven p orbitals, which aren't counted, often outweigh it.", "At S1 and S2, a coarser mesh of k-points may change the gradient by up to a quarter, or by 0.04 × 10²¹ V/m² where it is small."]}, "run_times": {"this_property": ["r²SCAN single point with electric field gradients, 2 runs (16 atoms, spin-polarised): 36 s (7×7×7 k-mesh) and 50 s (9×9×9 k-mesh) on 16 vCPUs (AMD EPYC).", "r²SCAN single point (16 atoms, 1,024 k-points, spin-polarised): 89 s on 16 vCPUs (AMD EPYC).", "Together these used 47 vCPU-minutes."]}}